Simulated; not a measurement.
{"formula": "ZrTiSe3", "space_group": "C2/m", "property": "Bader charges", "method": {"name": "r²SCAN, with Bader's analysis of the density", "program": "our DFT code", "known_error": "In our tests on over 100 crystals, our DFT code's and VASP's mean charges of an element differed by 0.01 e in the median, and by about 0.3 e at most, in perchlorates, where our DFT code's match a calculation with all the electrons."}, "notes": ["A Bader charge is not an oxidation state: in a salt it's usually smaller, and in an alloy it also counts how the atoms share the space.", "Our own script averages the atoms' charges, and gives any maximum of the density on a bond between two like atoms of a non-metal or metalloid to those atoms.", "Electrons between the atoms, as in an electride, count as an atom's unless the density has a maximum there.", "The remaining notes are on the crystal's structure and ground state.", "Without a U, r²SCAN can turn an insulating sulfide or selenide with moments into a metal, as r²SCAN did GaV₄S₈ in our tests, though most such metals had no gap in HSE06 either.", "r²SCAN can give a metal moments that are too large, or that the real one lacks, and can choose the wrong order."], "values": {"mean_charges_e": {"Zr": 1.91, "Ti": 1.54, "Se": -1.15}, "mean_basin_volumes_Å3": {"Zr": 13.8, "Ti": 10.8, "Se": 29.0}}, "structure": {"cell": {"a": 6.501, "b": 11.341, "c": 6.45, "beta": 110}, "sites": [["Zr", "4g", 0, 0.1634, 0], ["Ti", "4h", 0, 0.3326, 0.5], ["Se", "4i", 0.2615, 0, 0.2549], ["Se", "8j", 0.2476, 0.1646, 0.7416]], "relaxed_in": "r²SCAN", "starting_structure": "a calculated one from the Alexandria database"}, "ground_state": {"method": "r²SCAN", "program": "our DFT code", "energy_above_hull_meV_per_atom": 70, "magnetic_order": "antiferromagnetic"}, "run_times": {"this_property": ["Our DFT code, r²SCAN single point with Bader charges (10 atoms, 480 k-points, spin-polarised): 92 s on 16 vCPUs (AMD EPYC)."]}}